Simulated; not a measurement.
{"formula": "ScMn2SiC", "space_group": "Cmcm", "property": "orbital make-up of the electronic states", "method": {"name": "r²SCAN, with Löwdin's projections of the states", "program": "our DFT code", "known_error": "In our tests on 61 crystals, our DFT code and VASP agreed within 0.05 eV on a centre and 1 point on a share nine times in ten, but another choice of orbitals often changes a share by 10 to 60% of itself, and typically moves a centre by 0.1 eV, or by 0.3 for an early metal's d and 0.7 for a metal's p."}, "notes": ["Our DFT code projects the states on free atoms' orbitals, made orthogonal by Löwdin's method, and our own script averages over energy, so counts and shares are approximate.", "A shell's centre is the mean energy of the middle 80% of its filled states, over all its element's atoms, and its marks are the means around their 10% and 90% points. Its count includes its share of the bonds, so a formally empty shell has one too.", "Energies are from the Fermi level, and states are counted down to −12 eV, or −17 for Sc 3d, Si 3p and C 2p. A shell may have gaps between its marks, so its centre is a mean and needn't be a level. Weight in a distant band can pull a mark far out, and the centre too.", "Densities of states are of both spins, and are converged to about 5%, except beside narrow peaks and in dips. Those at the Fermi level are averaged over about 0.1 eV, so beside a steep edge they take in its tail.", "The rest of the states lies in shells that aren't named, such as most elements' outer s, or in no orbital, as between the atoms. Most metals' empty p shells aren't projected on, so their neighbours' counts and shares take in part of that weight.", "The d shell of Sc is wide enough to take in part of the neighbours' states, so its weight in the filled states and at the Fermi level can be too high.", "The remaining notes are on the crystal's structure and ground state.", "r²SCAN can give a metal moments that are too large, or that the real one lacks, and can choose the wrong order."], "structure": {"cell": {"a": 3.521, "b": 10.497, "c": 6.903}, "sites": [["Sc", "4c", 0, 0.4629, 0.25], ["Mn", "8f", 0, 0.1668, 0.0588], ["Si", "4c", 0, 0.7403, 0.25], ["C", "4a", 0, 0, 0]], "relaxed_in": "r²SCAN", "starting_structure": "a calculated one, made by putting other elements into a structure from the Materials Project or the Crystallography Open Database and relaxing it with the learned potential PET-OMat"}, "values": {"filled_shells": {"Sc 3d": {"electrons_per_atom": 1.8, "centre_eV": -2.59, "lower_mark_eV": null, "upper_mark_eV": -0.4}, "Mn 3d": {"electrons_per_atom": 5.9, "centre_eV": -2.4, "lower_mark_eV": -4.7, "upper_mark_eV": -0.7}, "Si 3p": {"electrons_per_atom": 3.1, "centre_eV": -3.64, "lower_mark_eV": -5.4, "upper_mark_eV": -1.6}, "C 2p": {"electrons_per_atom": 3.3, "centre_eV": -3.79, "lower_mark_eV": -5.2, "upper_mark_eV": -2.0}}, "states_at_the_fermi_level_per_eV_per_atom": 0.41, "mean_states_per_eV_per_atom_in_ranges_from_the_fermi_level": {"−1.5 to 0 eV": 0.76, "−0.3 to 0 eV": 0.46, "0 to 0.3 eV": 0.36, "0 to 1.5 eV": 0.6}, "shares_at_the_fermi_level_percent": {"Mn 3d": 65, "Sc 3d": 18, "C 2p": 6, "Si 3p": 5, "the rest": 7}, "states_at_the_fermi_level_per_eV_per_atom_of_its_element": {"Sc 3d": 0.37, "Mn 3d": 0.65, "Si 3p": 0.1, "C 2p": 0.12}}, "ground_state": {"method": "r²SCAN", "program": "our DFT code", "energy_above_hull_meV_per_atom": 28, "magnetic_order": "ferromagnetic"}, "notes_on_the_results": {"notes": ["Part of Sc 3d lies far down, among the s bands, which pull its lower mark down to −7.8 eV, so that isn't given as a value.", "Within 1.5 eV of the Fermi level the density of states, per eV and atom and averaged over about 0.1 eV, is highest (1.24) at −1.20 eV. It stays above half of that from −1.53 to −0.78 eV, which reaches beyond those 1.5 eV. Within 1.5 eV of the Fermi level it is lowest (0.34) at +0.15 eV."]}, "run_times": {"this_property": ["Our DFT code, r²SCAN single point with density of states (10 atoms, 605 k-points, 4,000-point k-mesh for the density of states, spin-polarised): 65 s on 16 vCPUs (AMD EPYC)."]}}